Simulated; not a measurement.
{"formula": "ZrCuGeAs", "space_group": "P4/nmm", "property": "Bader charges", "method": {"name": "r²SCAN, with Bader's analysis of the density", "program": "our DFT code", "known_error": "In our tests on over 100 crystals, our DFT code's and VASP's mean charges of an element differed by 0.01 e in the median, and by about 0.3 e at most, in perchlorates, where our DFT code's match a calculation with all the electrons."}, "notes": ["A Bader charge is not an oxidation state: in a salt it's usually smaller, and in an alloy it also counts how the atoms share the space.", "Our own script averages the atoms' charges, and gives any maximum of the density on a bond between two like atoms of a non-metal or metalloid to those atoms.", "Electrons between the atoms, as in an electride, count as an atom's unless the density has a maximum there."], "values": {"mean_charges_e": {"Zr": 1.61, "Cu": 0.11, "Ge": -0.61, "As": -1.11}, "mean_basin_volumes_Å3": {"Zr": 14.1, "Cu": 12.3, "Ge": 19.3, "As": 20.9}}, "structure": {"origin_choice": 2, "cell": {"a": 3.712, "c": 9.669}, "sites": [["Zr", "2c", 0.25, 0.25, 0.2733], ["Cu", "2a", 0.75, 0.25, 0], ["Ge", "2b", 0.75, 0.25, 0.5], ["As", "2c", 0.25, 0.25, 0.8262]], "relaxed_in": "r²SCAN", "starting_structure": "a calculated one from the Materials Project"}, "ground_state": {"method": "r²SCAN", "program": "our DFT code", "energy_above_hull_meV_per_atom": 2, "magnetic_order": "none"}, "run_times": {"this_property": ["Our DFT code, r²SCAN single point with Bader charges (8 atoms, 845 k-points): 32 s on 4 vCPUs (Intel Xeon)."]}}